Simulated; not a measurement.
{"formula": "Ba5Sr", "space_group": "Cmmm", "property": "orbital make-up of the electronic states", "method": {"name": "r²SCAN, with Löwdin's projections of the states", "program": "our DFT code", "known_error": "In our tests on 61 crystals, our DFT code and VASP agreed within 0.05 eV on a centre and 1 point on a share nine times in ten, but another choice of orbitals often changes a share by 10 to 60% of itself, and typically moves a centre by 0.1 eV, or by 0.3 for an early metal's d and 0.7 for a metal's p."}, "notes": ["Our DFT code projects the states on free atoms' orbitals, made orthogonal by Löwdin's method, and our own script averages over energy, so counts and shares are approximate.", "Densities of states are of both spins, and are converged to about 5%, except beside narrow peaks and in dips. Those at the Fermi level are averaged over about 0.1 eV, so beside a steep edge they take in its tail.", "The rest of the states lies in shells that aren't named, such as most elements' outer s, or in no orbital, as between the atoms. Most metals' empty p shells aren't projected on, so their neighbours' counts and shares take in part of that weight.", "The empty d shells of Ba and Sr are projected on for the shares, and not for the counts.", "The d shells of Ba and Sr are wide enough to take in part of the neighbours' states, so their weight at the Fermi level can be too high."], "caution": "Some of these results are doubtful; see the notes after them.", "values": {"states_at_the_fermi_level_per_eV_per_atom": 0.78, "mean_states_per_eV_per_atom_in_ranges_from_the_fermi_level": {"−1.5 to 0 eV": 1.09, "−0.3 to 0 eV": 1.08, "0 to 0.3 eV": 0.93, "0 to 1.5 eV": 2.05}, "shares_at_the_fermi_level_percent": {"Ba 5d": 73, "Sr 4d": 10, "the rest": 17}, "states_at_the_fermi_level_per_eV_per_atom_of_its_element": {"Ba 5d": 0.68, "Sr 4d": 0.45}, "filled_shells": null}, "structure": {"cell": {"a": 7.137, "b": 21.627, "c": 5.052}, "sites": [["Ba", "2a", 0, 0, 0], ["Ba", "4i", 0, 0.3337, 0], ["Ba", "4j", 0, 0.1607, 0.5], ["Sr", "2c", 0.5, 0, 0.5]], "relaxed_in": "r²SCAN", "starting_structure": "a calculated one from the Alexandria database"}, "ground_state": {"method": "r²SCAN", "program": "our DFT code", "energy_above_hull_meV_per_atom": 5, "magnetic_order": "ferromagnetic"}, "notes_on_the_results": {"notes": ["Within 1.5 eV of the Fermi level the density of states, per eV and atom and averaged over about 0.1 eV, is highest (3.04) at +0.95 eV. Within 1.5 eV of the Fermi level it is lowest (0.51) at the lower end of that range.", "A run for this analysis departs from the ground state's: a moment differs by 0.33 μB. So one of the two isn't converged, or they are in different states. For that reason its figures, which follow, don't count as the crystal's values. Filled states per atom, of the shells that this analysis covers, with their centre, and in brackets their mean energies around the 10% and the 90% mark: Ba 5p, 6.0 electrons at −14.71 eV (−14.89 to −14.56). Energies are from the Fermi level, and states are counted down to −17 eV. A shell may have gaps between its marks, and a little weight in a distant band can pull either one far out.", "The remaining notes are on the crystal's structure and ground state.", "The crystal's relaxation moved far from the starting structure.", "DFT often gives a metal weak moments that the real one lacks, so this one's may not be real."]}, "run_times": {"this_property": ["Our DFT code, r²SCAN single point with density of states, 6 runs (6 atoms, 1,300-point k-mesh for the density of states, spin-polarised): from 2.5 min to 5.9 min (both of those: 252 k-points) on 16 vCPUs, summing to 24 min.", "Of these, the runs added for the analysis of the Fermi level (methods run: r²SCAN) used 2.4 vCPU-hours.", "Of these, the runs added for the analysis of the shells (methods run: r²SCAN) used 3.8 vCPU-hours.", "A calculation may also rest on runs that weren't added for it."]}}